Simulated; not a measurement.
{"formula": "MnRhPuO6", "space_group": "C2/c", "property": "refractive index and optical absorption", "method": {"name": "r²SCAN+U by independent particles, moved to HSE06's gap, without excitons, local fields, phonons or spin–orbit coupling", "program": "dft", "known_error": "We have no test on magnets, and in our tests on 54 other crystals with direct gaps over 1.2 eV, it missed the refractive index measured below the gap by 3% on average."}, "notes": ["Spin–orbit coupling, which is left out, splits a partly filled f shell, and may change the gap and this spectrum markedly.", "The onsets share the error of HSE06's gap. We have no test on such magnets, and in our tests on four magnetic dioxides of actinides HSE06 missed the measured gap by 0.3 eV on average.", "Coordinates of k are in the reciprocal axes of the conventional cell.", "The remaining notes are on the crystal's structure and ground state.", "A partly filled 5f shell has several states in r²SCAN, and a calculation can end in one that is up to 0.1 eV per atom above the lowest, with another gap and another ranking of the magnetic orders.", "r²SCAN puts the filled 5f levels of plutonium too high and the empty ones too low, so the real gap may be much wider than r²SCAN's, as it was by 1.5 to 2 eV in our tests of three dioxides.", "r²SCAN+U can choose the wrong magnetic order, or give one to a crystal that really has none.", "With a U, an order of the d orbitals can distort a crystal far more than it really does."], "caution": "Some of these results are doubtful; see the notes after them.", "structure": {"cell": {"a": 5.235, "b": 8.702, "c": 9.059, "beta": 92.46}, "sites": [["Mn", "4a", 0, 0, 0], ["Rh", "4e", 0, 0.327, 0.25], ["Pu", "4e", 0, 0.6634, 0.25], ["O", "8f", 0.1457, 0.1617, 0.1214], ["O", "8f", 0.1526, 0.4933, 0.1285], ["O", "8f", 0.1684, 0.1641, 0.6271]], "relaxed_in": "r²SCAN+U (U = 1.7 eV on Mn)", "starting_structure": "a calculated one from the Alexandria database"}, "values": {"refractive_index_at_long_wavelengths": 3.25, "electronic_permittivity": 10.6, "refractive_index_at_589_nm": 3.19, "refractive_index_at_589_nm_by_polarisation": {"at 10° from c": 2.73, "nearly perpendicular to the bc plane": 2.96, "along b": 3.82}, "birefringence_at_long_wavelengths": 0.373, "birefringence_at_589_nm": 1.09, "abbe_number": null, "onset_of_direct_absorption_at_1_per_μm_eV": 1.33, "onset_above_band_gap_eV": 0.06, "onset_of_direct_absorption_at_10_per_μm_eV": 1.55, "direct_absorption_at_589_nm_per_μm": 27, "efficiency_of_an_ideal_solar_cell_0.5_μm_thick_by_direct_absorption_percent": 31.4}, "ground_state": {"method": "r²SCAN+U", "program": "dft", "energy_above_hull_meV_per_atom": 158, "magnetic_order": "ferromagnetic"}, "notes_on_the_results": {"notes": ["Every transition is moved up by 1.06 eV, which makes the least direct gap 1.33 eV, as in HSE06. The band gap in HSE06 is 1.26 eV, and without phonons nothing is absorbed between the two.", "The transition across r²SCAN+U's least direct gap, at a point near k = (0.48, 0, 0.2), is weak: its Kane energy 2|p|²/m is 0.12 eV, as a mean over polarisations. The first transition at that point whose mean Kane energy is 1 eV or more lies 3.04 eV higher.", "The polarisations' onsets lie close together: their spread, from where one reaches 1 per μm to where all do, is 0.04 eV.", "Up to 8 eV, the mean ε₂, smoothed by 0.1 eV, has peaks of 10 at 1.8 eV and 7.6 at 6.7 eV.", "Light of 589 nm lies above the direct gap, so the index there is the real part of a complex one, which we haven't tested and which can change fast with the wavelength. The mean index doesn't rise from 656 nm to 486, where it is 3.35 and 2.76, so it has no Abbe number.", "Sunlight (AM1.5G) offers 36.9 mA/cm² above the band gap of 1.26 eV, of which a film 500 nm thick on a mirror, with no reflection at its front, absorbs 35.3 by direct transitions. With only the radiative loss of a perfect absorber with that gap, a film's efficiency would be 31.4%. That is as uncertain as the absorption near the edge.", "The shift exceeds the gap that it corrects, so the strength of the absorption near the edge is uncertain. Where that absorption is strong, the index is uncertain too, even at long wavelengths. In a magnet one shift for all transitions is crude, and those within an ion's own shell, which colour many such crystals, are missing. With Pu, spin–orbit coupling could lower the edge by anything from almost nothing to about 1.2 eV, and no value from this spectrum is corrected for that. If p, d or f levels of Pu form a band edge, spin–orbit coupling mixes them, which can brighten a weak or forbidden transition, though not one that parity forbids. r²SCAN+U misplaces the f levels of Pu, so the transitions from or to them are unreliable.", "HSE06 can hold up moments and open a false gap in a compound of a 4d or 5d metal that is really a metal, as many ruthenates and molybdates are.", "The remaining notes are on the crystal's structure and ground state.", "The crystal's relaxation began in space group P-31c with 18 atoms in the primitive cell, and didn't keep that symmetry.", "The ground state's moments on plutonium are the spins alone, without the orbital moments that spin–orbit coupling brings. The real moments on plutonium, and their order, may be quite different, or they may vanish."]}, "run_times": {"this_property": ["HSE06 single point with band energies, 2 runs (18 atoms, 32 k-points, bands at 8 k-points, spin-polarised): 7.4 to 9.0 min each on 16 vCPUs (Intel Xeon).", "PBEsol+U single point, 6 runs (18 atoms, 18 k-points, spin-polarised): 28 to 70 s each on 4 vCPUs (Intel Xeon), summing to 4.9 min.", "PBEsol+U search for the lowest filling of the orbitals (18 atoms, 18 k-points, spin-polarised, light settings): 11 min on 4 vCPUs (Intel Xeon).", "r²SCAN+U single point with independent-particle optics, 2 runs (18 atoms, 180 k-points, spin-polarised): 1.7 min (1 k-point for the optics, 65 empty bands) and 25 min (92 empty bands, k·p interpolation between the k-points) on 16 vCPUs (Intel Xeon).", "Together these used 13 vCPU-hours."]}}